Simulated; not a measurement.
{"formula": "Pd2BiSb", "space_group": "P-6m2", "property": "band gap", "method": {"name": "HSE06, without phonons or spin–orbit coupling, but for the values that name the coupling", "program": "dft", "known_error": "In our tests HSE06 closed several narrow gaps, of up to 0.3 eV, and an optical one of 0.75 eV. A zero can also be false where the real crystal has a lower symmetry."}, "caution": "The crystal's structure or ground state is in some doubt; see the notes after the results.", "values": {"band_gap_eV": 0.0, "band_gap_with_spin_orbit_eV": 0.0}, "structure": {"cell": {"a": 4.18, "c": 5.723}, "sites": [["Pd", "2g", 0, 0, 0.257], ["Bi", "1c", "1/3", "2/3", 0], ["Sb", "1f", "2/3", "1/3", 0.5]], "relaxed_in": "r²SCAN", "starting_structure": "a calculated one from the Alexandria database"}, "ground_state": {"method": "r²SCAN", "program": "dft", "energy_above_hull_meV_per_atom": 12, "band_gap_eV": 0.0, "band_gap_with_spin_orbit_eV": 0.0, "magnetic_order": "none"}, "notes_on_the_results": {"notes": ["When HSE06 is made self-consistent with spin–orbit coupling, there is still no gap.", "The remaining notes are on the crystal's structure and ground state.", "The crystal's relaxation moved far from the starting structure.", "The crystal's relaxation began in space group Pmn2_1 with 8 atoms in the primitive cell, and ended within 0.03 Å of the higher symmetry of space group P-6m2.", "The crystal lies 12 meV per atom above another structure of this formula, one from Alexandria in space group Pbcm."]}, "run_times": {"this_property": ["HSE06 single point with band energies (4 atoms, 245 k-points, bands at 7 k-points): 36 s on 16 vCPUs (Intel Xeon).", "r²SCAN+SOC single point with band energies (4 atoms, 384 k-points, with a search for the band edges over many further k-points): 10 s on 16 vCPUs (Intel Xeon).", "HSE06+SOC single point with band energies (4 atoms, 245 k-points, bands at 2 k-points): 4.0 min on 16 vCPUs (Intel Xeon).", "Together these used 76 vCPU-minutes."]}}